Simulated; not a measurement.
{"material": "amorphous Hf₀.₈Al₀.₂O₁.₉ on monolayer WSe₂", "family": "amorphous insulators on monolayer channels", "design": {"channel": "WSe2", "host": "Hf", "guest": "Al", "share": 0.2, "nitrogen": 0}, "what": "one periodic stack of amorphous Hf₀.₈Al₀.₂O₁.₉ and monolayer WSe₂, with two interfaces", "formula": "Al8Hf32W12H8O80Se24", "method": "A stack is periodic, with one perfect trigonal prismatic sheet of 12 formula units between the two faces of a film of the insulator. The film was melted and quenched alone by the learned potential PET-MAD, with every mass set to 25 u, and four hydrogens on each face, which extra anions balance (two H₂O in an oxide). Restraints kept it within 21 Å, the anions apart, and each hydrogen on an anion near its face. That potential, with D3's dispersion, laid the sheet on the film and set the stack's height. Then r²SCAN+rVV10 relaxed its atoms for up to about eight steps at Γ, and r²SCAN at one other k-point lined up the sheet and the film's middle by the potentials at their atoms. The insulator's edges are medians over 6 cells of the glass alone, which PET-MAD quenched and r²SCAN relaxed. They are from PBE0 with 1/ε∞ of exact exchange, in one snapshot of PET-MAD's zero-point and 300 K vibrations. The sheet is cut from the 2H crystal, as r²SCAN+rVV10 relaxes that. Its edges are the free sheet's in HSE06, each moved as spin–orbit coupling moves r²SCAN's. The code is our DFT code, but for the crystal, the spin–orbit shifts and the glass's ε∞, which are VASP's.", "check_against_measurements": {"summary": "This method failed its check, against 20 barriers for holes by photoemission on MoS₂ and WS₂ of one or more layers. A change of insulator was 1.31 eV off (root mean square), where 0.5 was allowed and predicting no change gives 1.28. The values were 1.0 eV off, and the worst, one each of TiO₂ and ZnO, 2.5 eV. Three changes of channel on silica were 0.95 eV off, against 0.57. Six conduction edges by internal photoemission were from 0.4 eV too low to 1.4 eV too high. These figures are from before hydrogen was tethered to the anions in the melt. The channel's gap, which the barrier for electrons subtracts, is unchecked, as are the density, the permittivity and the bonds.", "properties": {}}, "caveats": ["The barriers rest on the dipoles of the film's faces, which the potential and the assumed amount of hydrogen set, and the standard errors leave that out. The potential feels no long-range field, and nothing keeps a film unpolarised. So a stack's barriers are for the film's middle, between faces whose own can differ by 2 eV. An insulator that is grown on a sheet may meet it quite differently, and its screening of the sheet's gap isn't included.", "A stack has a gap if r²SCAN gives it over 0.3 eV at its one k-point. The others are averaged in, and the mean is unsound if they are the majority.", "By our own rule, a cell is partly crystallised if its cations' strongest Bragg peak is over half a perfect crystal's. Glassy ones have 0.15 to 0.4 of it, and some lie between.", "The hybrid's gaps of these glasses can miss those of real films by about 2 eV either way. Silica's is 9.9 eV against a measured 8.9 (Afanas'ev and Stesmans, 2000).", "The quick quench leaves defects in some films, such as molecules of water, or silicon with under four anions."], "this_stack": {"electron_barrier_ev": 1.861, "hole_barrier_ev": 2.766, "r2scan_gap_at_one_k_point_ev": 2.235}, "mean_of_all_stacks": {"electron_barrier_ev": 1.504, "hole_barrier_ev": 3.123, "percent_with_a_gap": 100.0}, "partly_crystallised": false, "strongest_bragg_peak_of_the_cations": 0.237, "closest_pair_across_without_hydrogen": {"atoms": "Se–O", "angstrom": 2.92}, "hydrogens_on_no_anion": 0, "oxygens_with_two_or_more_hydrogens": 1, "quench_ps": 13.8, "structure_from_learned_potential": {"lattice_angstrom": [[11.424, 0.0, 0.0], [-5.712, 9.894, 0.0], [0.0, 0.0, 23.486]], "sites_fractional": [["W", 0.1759, 0.6641, 0.0685], ["Se", 0.8409, 0.3312, 0.9991], ["Se", 0.8423, 0.3306, 0.1396], ["W", 0.3422, 0.9971, 0.0686], ["Se", 0.0092, 0.6634, 0.998], ["Se", 0.0107, 0.6668, 0.1387], ["W", 0.1748, 0.1639, 0.0682], ["Se", 0.8416, 0.8297, 0.997], ["Se", 0.8427, 0.8305, 0.139], ["W", 0.341, 0.4969, 0.0686], ["Se", 0.0084, 0.1639, 0.9976], ["Se", 0.0085, 0.1633, 0.1395], ["W", 0.5081, 0.8301, 0.0688], ["Se", 0.1749, 0.4969, 0.9976], ["Se", 0.175, 0.4974, 0.1396], ["W", 0.5062, 0.3287, 0.0697], ["Se", 0.1764, 0.9978, 0.9972], ["Se", 0.1754, 0.9977, 0.1385], ["W", 0.6745, 0.6642, 0.0686], ["Se", 0.3421, 0.3303, 0.9977], ["Se", 0.3398, 0.3302, 0.1399], ["W", 0.8426, 0.997, 0.0685], ["Se", 0.5078, 0.6636, 0.9976], ["Se", 0.5079, 0.6634, 0.1394], ["W", 0.6743, 0.1632, 0.0696], ["Se", 0.3423, 0.8308, 0.9976], ["Se", 0.3417, 0.8305, 0.1396], ["W", 0.8429, 0.4986, 0.0694], ["Se", 0.5087, 0.1638, 0.9988], ["Se", 0.5077, 0.1629, 0.1405], ["W", 0.0095, 0.8312, 0.0676], ["Se", 0.6729, 0.4945, 0.9999], ["Se", 0.6745, 0.4977, 0.1396], ["W", 0.0093, 0.3305, 0.0688], ["Se", 0.6757, 0.9975, 0.9987], ["Se", 0.6755, 0.9963, 0.1397], ["Hf", 0.5263, 0.2063, 0.5954], ["O", 0.0463, 0.8052, 0.8453], ["O", 0.9157, 0.0613, 0.4538], ["O", 0.1685, 0.8424, 0.365], ["O", 0.3938, 0.8708, 0.5627], ["O", 0.3943, 0.4909, 0.8257], ["O", 0.5951, 0.5375, 0.6845], ["Hf", 0.1699, 0.2389, 0.4017], ["Hf", 0.3455, 0.4426, 0.5616], ["Hf", 0.9313, 0.886, 0.707], ["O", 0.9537, 0.8022, 0.443], ["O", 0.0026, 0.2206, 0.3521], ["Hf", 0.777, 0.5192, 0.3187], ["O", 0.3872, 0.9493, 0.7024], ["O", 0.8294, 0.62, 0.5449], ["O", 0.8727, 0.5397, 0.2469], ["O", 0.7993, 0.7391, 0.6366], ["O", 0.4917, 0.6567, 0.7425], ["Hf", 0.7221, 0.4121, 0.8637], ["Hf", 0.8955, 0.2846, 0.7828], ["O", 0.6896, 0.7766, 0.8338], ["O", 0.7589, 0.8998, 0.7125], ["Hf", 0.2564, 0.4644, 0.7508], ["O", 0.5617, 0.3191, 0.4408], ["Hf", 0.4209, 0.8183, 0.7416], ["Hf", 0.5165, 0.8029, 0.548], ["O", 0.4737, 0.3843, 0.5992], ["O", 0.6149, 0.1026, 0.608], ["Al", 0.5575, 0.6237, 0.8056], ["Hf", 0.0795, 0.138, 0.7916], ["Hf", 0.7059, 0.5169, 0.6104], ["O", 0.7717, 0.1807, 0.7217], ["Hf", 0.3951, 0.3107, 0.8288], ["O", 0.28, 0.286, 0.753], ["O", 0.2396, 0.7534, 0.4612], ["Hf", 0.2915, 0.6058, 0.4258], ["O", 0.1884, 0.1455, 0.4737], ["Al", 0.3757, 0.2299, 0.4711], ["O", 0.3105, 0.8568, 0.8109], ["O", 0.4067, 0.1362, 0.5247], ["O", 0.9768, 0.5288, 0.4905], ["O", 0.5313, 0.3141, 0.8825], ["O", 0.1172, 0.7523, 0.6188], ["O", 0.4836, 0.7217, 0.4693], ["O", 0.6187, 0.3372, 0.6647], ["O", 0.8887, 0.7397, 0.3366], ["Al", 0.7534, 0.9359, 0.7926], ["Hf", 0.6995, 0.0399, 0.6622], ["Al", 0.0309, 0.9815, 0.4627], ["Hf", 0.0559, 0.6745, 0.4207], ["O", 0.4909, 0.6346, 0.5928], ["O", 0.2622, 0.5421, 0.5142], ["O", 0.5261, 0.8443, 0.6682], ["O", 0.2519, 0.6296, 0.7226], ["O", 0.8742, 0.1088, 0.812], ["O", 0.5522, 0.0302, 0.8754], ["Hf", 0.6019, 0.881, 0.4138], ["O", 0.0529, 0.9371, 0.6391], ["O", 0.8593, 0.5345, 0.6661], ["O", 0.7657, 0.2937, 0.4388], ["Hf", 0.5992, 0.1904, 0.387], ["O", 0.0907, 0.3478, 0.4444], ["O", 0.5912, 0.9245, 0.7862], ["Hf", 0.8544, 0.7337, 0.8331], ["Hf", 0.2207, 0.9314, 0.6721], ["Hf", 0.3172, 0.9296, 0.5034], ["O", 0.0309, 0.131, 0.7068], ["O", 0.4132, 0.7895, 0.3746], ["O", 0.3551, 0.257, 0.3921], ["Hf", 0.9792, 0.804, 0.5723], ["Al", 0.8021, 0.73, 0.403], ["Hf", 0.0625, 0.5916, 0.6731], ["O", 0.2182, 0.1613, 0.8502], ["O", 0.6846, 0.5819, 0.4437], ["O", 0.5142, 0.3191, 0.7598], ["O", 0.6988, 0.0773, 0.3844], ["O", 0.038, 0.3999, 0.7146], ["Al", 0.0527, 0.8959, 0.3373], ["O", 0.2785, 0.4062, 0.6677], ["O", 0.6786, 0.3667, 0.5529], ["O", 0.4041, 0.3955, 0.4904], ["O", 0.6062, 0.5207, 0.3309], ["O", 0.4495, 0.0399, 0.3253], ["O", 0.9236, 0.932, 0.7946], ["O", 0.658, 0.5397, 0.8105], ["O", 0.8627, 0.5367, 0.3961], ["O", 0.1307, 0.5763, 0.3825], ["Al", 0.3433, 0.8994, 0.3702], ["O", 0.1363, 0.8986, 0.5182], ["O", 0.0968, 0.9636, 0.2698], ["O", 0.7105, 0.8101, 0.3896], ["O", 0.3336, 0.4722, 0.3887], ["O", 0.8915, 0.235, 0.5157], ["O", 0.0755, 0.0307, 0.3828], ["Hf", 0.7147, 0.4783, 0.734], ["Hf", 0.6143, 0.7255, 0.6641], ["O", 0.9396, 0.9394, 0.5345], ["O", 0.7921, 0.2742, 0.8636], ["Hf", 0.0587, 0.2826, 0.6498], ["O", 0.1476, 0.9797, 0.7458], ["O", 0.4263, 0.0131, 0.4292], ["Hf", 0.7634, 0.4608, 0.4757], ["O", 0.8489, 0.6988, 0.7477], ["O", 0.1151, 0.7528, 0.7271], ["Hf", 0.8864, 0.2117, 0.4259], ["O", 0.1467, 0.3056, 0.5715], ["O", 0.8275, 0.592, 0.8925], ["O", 0.6786, 0.3172, 0.325], ["O", 0.0999, 0.3316, 0.8032], ["O", 0.8227, 0.4296, 0.7858], ["O", 0.6572, 0.9604, 0.496], ["O", 0.0536, 0.4589, 0.61], ["O", 0.3496, 0.1381, 0.6485], ["Hf", 0.0571, 0.4212, 0.5254], ["Hf", 0.8385, 0.0405, 0.5386], ["Hf", 0.4153, 0.3211, 0.6855], ["O", 0.6942, 0.8922, 0.5948], ["Hf", 0.5027, 0.4591, 0.4015], ["O", 0.881, 0.1332, 0.6187], ["Al", 0.1566, 0.8517, 0.7904], ["H", 0.4475, 0.0526, 0.2851], ["H", 0.8729, 0.4665, 0.2267], ["H", 0.9624, 0.1434, 0.3271], ["H", 0.0569, 0.9035, 0.2382], ["H", 0.7264, 0.1824, 0.8762], ["H", 0.5494, 0.9759, 0.9075], ["H", 0.5703, 0.9888, 0.841], ["H", 0.3675, 0.9155, 0.8413]]}, "structure_after_r2scan": {"lattice_angstrom": [[11.424, 0.0, 0.0], [-5.712, 9.894, 0.0], [0.0, 0.0, 23.486]], "sites_fractional": [["W", 0.2118, 0.637, 0.0666], ["Se", 0.8806, 0.3033, 0.9979], ["Se", 0.8795, 0.3043, 0.1397], ["W", 0.3794, 0.9712, 0.0671], ["Se", 0.0447, 0.6363, 0.9952], ["Se", 0.0481, 0.6391, 0.1381], ["W", 0.2112, 0.1368, 0.0676], ["Se", 0.8803, 0.8067, 0.9961], ["Se", 0.8786, 0.8026, 0.1375], ["W", 0.3793, 0.4709, 0.0671], ["Se", 0.0456, 0.138, 0.9962], ["Se", 0.0453, 0.1365, 0.1393], ["W", 0.5463, 0.804, 0.0666], ["Se", 0.2113, 0.4692, 0.9961], ["Se", 0.2136, 0.4721, 0.1385], ["W", 0.5427, 0.3011, 0.0679], ["Se", 0.2132, 0.9717, 0.9956], ["Se", 0.2122, 0.9699, 0.1382], ["W", 0.7122, 0.6371, 0.0659], ["Se", 0.377, 0.3027, 0.9966], ["Se", 0.3775, 0.3039, 0.139], ["W", 0.8792, 0.9717, 0.0675], ["Se", 0.5452, 0.6368, 0.9949], ["Se", 0.5469, 0.6378, 0.1376], ["W", 0.7118, 0.1377, 0.0683], ["Se", 0.3788, 0.8042, 0.9958], ["Se", 0.3793, 0.8036, 0.1377], ["W", 0.881, 0.471, 0.068], ["Se", 0.5462, 0.1382, 0.9963], ["Se", 0.5441, 0.1362, 0.1394], ["W", 0.0464, 0.8038, 0.0664], ["Se", 0.7108, 0.4644, 0.9976], ["Se", 0.7107, 0.4703, 0.1375], ["W", 0.0463, 0.3035, 0.0684], ["Se", 0.7131, 0.973, 0.9962], ["Se", 0.7115, 0.9697, 0.1386], ["Hf", 0.5103, 0.1836, 0.5956], ["O", 0.0429, 0.8083, 0.8369], ["O", 0.9154, 0.0714, 0.4586], ["O", 0.1517, 0.839, 0.3608], ["O", 0.3751, 0.9183, 0.5734], ["O", 0.3929, 0.5068, 0.8241], ["O", 0.5866, 0.541, 0.6858], ["Hf", 0.1258, 0.2107, 0.4059], ["Hf", 0.3402, 0.4624, 0.5614], ["Hf", 0.9449, 0.916, 0.7095], ["O", 0.9359, 0.7888, 0.4576], ["O", 0.9659, 0.2031, 0.3538], ["Hf", 0.7586, 0.5132, 0.32], ["O", 0.3779, 0.956, 0.6958], ["O", 0.8127, 0.5963, 0.5438], ["O", 0.8733, 0.5631, 0.2518], ["O", 0.7725, 0.7203, 0.6239], ["O", 0.4874, 0.671, 0.7406], ["Hf", 0.7224, 0.4386, 0.8682], ["Hf", 0.8926, 0.3086, 0.784], ["O", 0.6829, 0.7967, 0.8296], ["O", 0.7605, 0.9108, 0.7108], ["Hf", 0.2584, 0.4821, 0.75], ["O", 0.5346, 0.3144, 0.4359], ["Hf", 0.4144, 0.8282, 0.735], ["Hf", 0.5149, 0.8555, 0.5649], ["O", 0.464, 0.4018, 0.6002], ["O", 0.6153, 0.0909, 0.6073], ["Al", 0.5551, 0.6397, 0.8032], ["Hf", 0.0769, 0.1649, 0.7952], ["Hf", 0.6819, 0.5027, 0.6085], ["O", 0.7707, 0.2112, 0.7217], ["Hf", 0.3944, 0.3269, 0.828], ["O", 0.2741, 0.2994, 0.7535], ["O", 0.2059, 0.7605, 0.4643], ["Hf", 0.2856, 0.6327, 0.431], ["O", 0.1765, 0.1466, 0.4775], ["Al", 0.3619, 0.2421, 0.4722], ["O", 0.3083, 0.8622, 0.8054], ["O", 0.397, 0.1474, 0.5241], ["O", 0.9592, 0.5221, 0.4869], ["O", 0.5305, 0.3319, 0.8817], ["O", 0.0929, 0.7413, 0.612], ["O", 0.455, 0.7665, 0.486], ["O", 0.5958, 0.3271, 0.6623], ["O", 0.8798, 0.7332, 0.3496], ["Al", 0.7538, 0.9547, 0.7902], ["Hf", 0.7013, 0.0503, 0.672], ["Al", 0.0246, 0.9746, 0.473], ["Hf", 0.0319, 0.6673, 0.4158], ["O", 0.4771, 0.6585, 0.5923], ["O", 0.2456, 0.5442, 0.5123], ["O", 0.5178, 0.8519, 0.6616], ["O", 0.2507, 0.6399, 0.7168], ["O", 0.8685, 0.1294, 0.8111], ["O", 0.535, 0.0138, 0.8704], ["Hf", 0.5879, 0.886, 0.424], ["O", 0.0323, 0.9253, 0.6369], ["O", 0.8412, 0.5273, 0.6672], ["O", 0.7358, 0.2797, 0.4429], ["Hf", 0.5788, 0.1884, 0.3864], ["O", 0.0692, 0.3425, 0.4425], ["O", 0.6006, 0.9556, 0.7689], ["Hf", 0.8541, 0.7535, 0.8297], ["Hf", 0.2094, 0.927, 0.6612], ["Hf", 0.2962, 0.9407, 0.5027], ["O", 0.0302, 0.1407, 0.7093], ["O", 0.4056, 0.8106, 0.3805], ["O", 0.3202, 0.2798, 0.392], ["Hf", 0.9504, 0.7879, 0.5689], ["Al", 0.7905, 0.7312, 0.4136], ["Hf", 0.0431, 0.5896, 0.6705], ["O", 0.216, 0.1816, 0.8514], ["O", 0.6703, 0.5756, 0.446], ["O", 0.5062, 0.3262, 0.7587], ["O", 0.6763, 0.0715, 0.3876], ["O", 0.0333, 0.4129, 0.7143], ["Al", 0.0336, 0.8904, 0.3382], ["O", 0.2733, 0.4165, 0.6679], ["O", 0.6508, 0.3481, 0.5521], ["O", 0.3969, 0.4087, 0.492], ["O", 0.5935, 0.5223, 0.3292], ["O", 0.4324, 0.0452, 0.3227], ["O", 0.927, 0.9559, 0.7979], ["O", 0.6544, 0.5558, 0.8087], ["O", 0.8401, 0.5168, 0.396], ["O", 0.1246, 0.5817, 0.3831], ["Al", 0.327, 0.9084, 0.3685], ["O", 0.1248, 0.9203, 0.5238], ["O", 0.0585, 0.9667, 0.273], ["O", 0.696, 0.8095, 0.4041], ["O", 0.3727, 0.5461, 0.3931], ["O", 0.8792, 0.2412, 0.5191], ["O", 0.0511, 0.0088, 0.3907], ["Hf", 0.7029, 0.4819, 0.7338], ["Hf", 0.6124, 0.7305, 0.6599], ["O", 0.9188, 0.9352, 0.5382], ["O", 0.7999, 0.3045, 0.8678], ["Hf", 0.0579, 0.2981, 0.6497], ["O", 0.1482, 0.9847, 0.739], ["O", 0.3963, 0.0248, 0.427], ["Hf", 0.7437, 0.4508, 0.4765], ["O", 0.8458, 0.7202, 0.7443], ["O", 0.1118, 0.7573, 0.7204], ["Hf", 0.8625, 0.2061, 0.4301], ["O", 0.1419, 0.3146, 0.5718], ["O", 0.8189, 0.6224, 0.8937], ["O", 0.6646, 0.3128, 0.3238], ["O", 0.0978, 0.3547, 0.8044], ["O", 0.8188, 0.4509, 0.789], ["O", 0.6582, 0.9851, 0.5029], ["O", 0.0424, 0.461, 0.6087], ["O", 0.3336, 0.1397, 0.6445], ["Hf", 0.0445, 0.4244, 0.5234], ["Hf", 0.8363, 0.052, 0.5448], ["Hf", 0.4033, 0.3215, 0.6833], ["O", 0.6995, 0.9044, 0.5999], ["Hf", 0.4894, 0.4702, 0.4003], ["O", 0.8792, 0.1442, 0.6249], ["Al", 0.1557, 0.8581, 0.783], ["H", 0.4427, 0.0574, 0.2822], ["H", 0.9061, 0.5097, 0.2335], ["H", 0.918, 0.1315, 0.3266], ["H", 0.0266, 0.912, 0.2394], ["H", 0.7492, 0.2156, 0.8848], ["H", 0.539, 0.9499, 0.8961], ["H", 0.5638, 0.9979, 0.8324], ["H", 0.3608, 0.9158, 0.838]]}, "definitions": "The barrier for holes is the channel's valence edge less the insulator's, and that for electrons is the insulator's conduction edge less the channel's. By our own rule, the glass's valence edge passes over one filled level for every 20 anions, which in oxides usually puts it 0.2 to 0.7 eV under the highest, and with nitrogen can put it further. Its conduction edge passes over up to as many empty levels that are spread over fewer than ten atoms.", "run_times": ["r²SCAN and HSE06 on the channel in our DFT code, 2 runs (3 to 12 atoms): 24 to 45 s each on 16 vCPUs (AMD EPYC, Intel Xeon).", "melt, quench and vibrations of the glass with PET-MAD, 6 runs (116 atoms): 1,861 to 2,797 s each on 4 vCPUs (AMD EPYC).", "r²SCAN relaxation of the glass in our DFT code, 6 runs (116 atoms): 190 to 754 s each on 16 vCPUs (AMD EPYC, Intel Xeon).", "levels of the glass in our DFT code, once with HSE06 and twice with dielectric-dependent PBE0, 6 runs (116 atoms): 586 to 992 s each on 16 vCPUs (AMD EPYC, Intel Xeon).", "melt and quench of the film with PET-MAD, 16 runs (128 atoms): 2,129 to 2,770 s each on 4 vCPUs (AMD EPYC).", "relaxation of the sheet on the film with PET-MAD and D3, 16 runs (164 atoms): 267 to 908 s each on 4 vCPUs (AMD EPYC, Intel Xeon).", "r²SCAN+rVV10 relaxation of the stack in our DFT code, 16 runs (164 atoms): 98 to 241 s each on 16 vCPUs (AMD EPYC, Intel Xeon)."]}